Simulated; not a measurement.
{"formula": "BaCaMgAs2", "space_group": "Cmc2_1", "property": "lattice thermal conductivity", "of": {"temperature_K": 600}, "method": {"name": "the phonons' Boltzmann equation with three-phonon, four-phonon and isotope scattering, and wave-like tunnelling between branches, on forces from r²SCAN+rVV10", "program": "The DFT code, phono3py 4.13 and FourPhonon 1.3, with our own scripts for the force constants", "known_error": "In our test of r²SCAN near 300 K on 44 crystals that are bonded in three dimensions, it lay typically 13% above single crystals' measured values and 50% above polycrystals', and one in ten was off by a factor of 2."}, "notes": ["The crystal is taken as perfectly ordered, and any mixing of its elements on one kind of site, as in a solid solution, would usually lower the conductivity, and greatly if their masses differ widely.", "The conductivity is a mean over directions, for the perfect lattice as it is at 0 K, whether or not that survives to this temperature.", "The force constants were fitted to the forces in 142 randomly displaced supercells, with Born charges found by perturbation theory with r²SCAN.", "The strongest bonds set the cubic forces' share, which says little of a loosely held atom.", "The carriers' medians are weighted by the heat that each mode carries, and that of the free path needn't be the product of the other two. These medians follow whichever modes still carry the heat, so more scattering can raise them.", "Branches are counted from the lowest at each wavevector.", "The phonons' mesh has 810 wavevectors, and a listed mode's share of the heat is that of all its equivalent wavevectors together. The modes nearest Γ also stand for the longer waves that the mesh misses, so their shares, and those of the lowest frequencies, depend on the mesh.", "Tunnelling between branches is in the conductivity, and is left out of the shares of the heat and of the medians.", "An element's sites are numbered in the order in which the structure lists them.", "Wavevectors q are in the reciprocal axes of the conventional cell. After ≡ comes the shortest equivalent one."], "caution": "The crystal's structure or ground state is in some doubt; see the notes after the results.", "structure": {"cell": {"a": 4.451, "b": 17.702, "c": 7.095}, "sites": [["Ba", "4a", 0, 0.1983, 0], ["Ca", "4a", 0, 0.0257, 0.2939], ["Mg", "4a", 0, 0.4071, 0.127], ["As", "4a", 0, 0.1631, 0.5312], ["As", "4a", 0, 0.4455, 0.5034]], "relaxed_in": "r²SCAN+rVV10", "starting_structure": "a calculated one from the Open Quantum Materials Database"}, "values": {"conductivity_W_per_m_K": 1.2, "conductivity_by_axis_W_per_m_K": {"a": 1.5, "b": 0.95, "c": 1.1}, "isotopically_pure_conductivity_W_per_m_K": 1.2, "conductivity_in_100_nm_grains_W_per_m_K": 0.94, "conductivity_by_axis_within_one_100_nm_grain_W_per_m_K": {"a": 1.2, "b": 0.73, "c": 0.88}, "frequency_below_which_heat_is_carried_in_100_nm_grains_cm-1": {"50%": 51, "90%": 135}, "percent_of_heat_by_the_lowest_three_branches_in_100_nm_grains": 62, "lattice_thermal_diffusivity_mm2_per_s": 0.79, "isochoric_heat_capacity_MJ_per_m3_K": 1.46, "heat_carriers": {"median_free_path_nm": 13, "median_speed_km_per_s": 2.2, "median_lifetime_ps": 5.5, "percent_of_heat_capacity_that_carries_half_the_heat": 0.84}, "frequency_below_which_heat_is_carried_cm-1": {"50%": 44, "90%": 130}, "percent_of_heat_by_frequency_cm-1": {"0 to 20": 12, "20 to 40": 35, "40 to 60": 18, "60 to 80": 14, "80 to 100": 6, "100 to 120": 4, "120 to 140": 5, "140 to 160": 2, "over 160": 5}, "percent_of_heat_by_branch": {"1": 18, "2": 24, "3": 27, "4": 4, "5": 4, "6": 3, "7 to 30": 20}, "modes_that_carry_the_most_heat": [{"branch": 3, "at": "q = (1/15, 0, 0)", "equivalent_wavevectors": 2, "frequency_cm-1": 24, "speed_km_per_s": 4.7, "lifetime_ps": 27, "percent_of_heat": 3.5}, {"branch": 3, "at": "q = (0, 1/3, 1/9)", "equivalent_wavevectors": 4, "frequency_cm-1": 35, "speed_km_per_s": 4.2, "lifetime_ps": 14, "percent_of_heat": 2.9}, {"branch": 2, "at": "q = (1/15, 1/3, 1/9)", "equivalent_wavevectors": 8, "frequency_cm-1": 25, "speed_km_per_s": 2.6, "lifetime_ps": 20, "percent_of_heat": 2.9}, {"branch": 3, "at": "q = (0, 1/3, 0)", "equivalent_wavevectors": 2, "frequency_cm-1": 28, "speed_km_per_s": 4.4, "lifetime_ps": 16, "percent_of_heat": 2.4}, {"branch": 2, "at": "q = (1/15, 1/3, 0)", "equivalent_wavevectors": 4, "frequency_cm-1": 20, "speed_km_per_s": 2.5, "lifetime_ps": 29, "percent_of_heat": 2.2}, {"branch": 3, "at": "q = (1/15, 1/3, 1/9)", "equivalent_wavevectors": 8, "frequency_cm-1": 44, "speed_km_per_s": 4.3, "lifetime_ps": 5.8, "percent_of_heat": 2.2}, {"branch": 1, "at": "q = (1/15, 0, 1/9)", "equivalent_wavevectors": 4, "frequency_cm-1": 18, "speed_km_per_s": 2.3, "lifetime_ps": 34, "percent_of_heat": 1.9}, {"branch": 3, "at": "q = (1/15, 0, 1/9)", "equivalent_wavevectors": 4, "frequency_cm-1": 32, "speed_km_per_s": 4.2, "lifetime_ps": 10, "percent_of_heat": 1.9}], "heat_capacity_weighted_anharmonic_linewidth_percent_of_frequency": 3.3, "cubic_forces_at_classical_thermal_displacements_percent_of_harmonic": 25, "four_phonon_percent_of_heat_carrying_phonons_scattering": 12, "tunnelling_percent_of_conductivity": 11}, "ground_state": {"method": "r²SCAN+rVV10", "program": "dft", "energy_above_hull_meV_per_atom": 0, "magnetic_order": "none"}, "notes_on_the_results": {"notes": ["The conductivity would be 13% higher without four-phonon scattering, and 1% lower in the relaxation-time approximation.", "Our own correction for the longest sound waves, which phono3py's mesh samples poorly, gives 12% of the conductivity.", "The grains' walls are taken to scatter every phonon. The conductivity in grains includes 0.13 W/(m K) of tunnelling, which was calculated again with the walls' scattering added to the modes' widths. The values by axis within one grain include tunnelling.", "Tunnelling isn't calculated again for the mean values without four-phonon scattering and with one isotope of each element, but is held at 0.13 W/(m K).", "By the fitted force constants, the lowest optical mode at Γ is 65 cm⁻¹, moving the atoms mostly along c, with 62% of its kinetic energy on Ba and 26% on As (15% on As2 and 11% on As1); and the lowest mode of the waves that double the cell, at the zone-boundary point q = (1, 0, 0) ≡ (0, 1, 0), is 40 cm⁻¹, moving the atoms mostly along c, with 60% of its kinetic energy on As (35% on As2 and 25% on As1), 18% on Ca, 12% on Ba and 11% on Mg. Under 40 cm⁻¹ the fit can be off by tens of cm⁻¹, and can hide a weak instability. A mode can be low because its atoms are heavy, so these shares needn't show which atom is held most loosely.", "A separate calculation of its harmonic spectrum, by frozen waves, found no imaginary mode at its own wavevectors.", "The remaining notes are on the crystal's structure and ground state.", "At its size, the gap in r²SCAN+rVV10 is typically 20 to 40% too narrow, by our tests, and can be under half the real one."]}, "run_times": {"this_property": ["Drawing of randomly displaced supercells: 1 s on 4 vCPUs (AMD EPYC).", "r²SCAN+rVV10 single point, 146 runs: from 8 s (30 atoms, 2×2×2 k-mesh) to 23 s (50 atoms, 12 k-points) on 16 vCPUs, summing to 30 min.", "r²SCAN DFPT permittivity and Born charges with their ground state (10 atoms, 120 k-points, further k-points of its own for the field's response): 36 s on 16 vCPUs (AMD EPYC).", "phono3py and FourPhonon, phonon Boltzmann transport with three-phonon scattering and randomly sampled four-phonon processes, after a fit of force constants to given forces (10 atoms, 810 three-phonon q-points): 3.3 min on 16 vCPUs (Intel Xeon).", "Together these used 8.9 vCPU-hours."]}}